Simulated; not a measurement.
{"material": "amorphous SiO₂/largely crystalline HfO₂ with an oxide layer of 75% Te and 25% Sr", "family": "dipole layers between amorphous silica and largely crystalline hafnia", "design": {"dopant": "Sr", "codopant": "Te", "share": 75}, "added_cations_1e14_per_cm2": {"Sr": 1.81, "Te": 5.44}, "method": "Learned potentials made this structure. NEP89 quenched the two films, and PET-MAD relaxed them, and then, with every mass set to 25 u, melted the middle of the stack at 5000 K, held it at 3200 K for 4.5 ps, cooled it to 1400 K in 9 ps and then to 100 K, and relaxed it. r²SCAN at 500 eV (PAW, Γ point, dipole correction) then relaxed it for up to 12 steps, towards 0.12 eV/Å. Atoms tagged 0 stayed where the potentials put them, and those tagged 2 moved as one body. The undoped stacks' and crystalline oxides' values were calculated beforehand in the DFT code, with the same PAW files. A threshold shift is the vacuum step of a blank, which is the same stack with a layer of HfO₂, less this stack's.", "check_against_measurements": "This method missed its check: for six elements, differences between mean shifts were 0.32 V off, where 0.25 was allowed and predicting no change gives 0.44. That supports a large change's direction, and not its size. The other quantities are unchecked. Measured with Sr alone, in other stacks: the most negative of five caps of unknown dose (Kirsch et al., Applied Physics Letters, 2008), whose shifts were 0.25 to 0.6 V in size (Sivasubramani et al., VLSI Symposium 2007). No measured shift was compared for Te.", "limits": "There is no silicon channel, gate metal or fixed charge, and the layer was put at the interface by hand. The potentials have no explicit long-range electrostatics. PET-MAD's energies favour large dipoles more than r²SCAN's do, so it probably exaggerates differences between layers. The slab's free faces can set its gap. The melt's height is fixed by an assumed volume for each oxide, which the added thickness mostly repeats.", "note": "This is one small glass. Its step scatters from glass to glass by 0.6 to 1.2 V, depending on the layer, so only the mean of many is a prediction. A state's shares are as the DFT code divides it among the atoms, and another division would give other shares.", "zero_of_the_shifts": "The blank only adds HfO₂ to HfO₂, which should shift nothing, yet its vacuum step lies 0.26 ± 0.05 V from that of the stack with no layer, for an unknown cause. So the zero of these shifts is unsure by about that much, and those from the blank were mostly more negative than the measured ones.", "threshold_shift_of_all_cells_V": {"mean": -0.873, "standard_error": 0.079, "cells": 127, "mean_from_the_stack_with_no_layer": -0.61}, "r2SCAN": {"vacuum_step_hafnia_less_silica_eV": -0.401, "slab_gap_eV": 3.218, "highest_filled_state_shares": {"Si": 0.0, "O": 0.84, "Hf": 0.04, "Te": 0.11, "Sr": 0.0}, "lowest_empty_state_shares": {"Si": 0.03, "O": 0.44, "Hf": 0.01, "Te": 0.52, "Sr": 0.0}, "threshold_shift_V": -1.431, "largest_force_left_eV_per_angstrom": 0.332, "dopants": {"Sr": {"effective_coordination_number": 4.19, "oxygen_bond_angstrom": 2.53, "share_of_its_oxygens_on_Si": 0.8, "share_of_its_oxygens_on_Hf": 0.2}, "Te": {"effective_coordination_number": 3.23, "oxygen_bond_angstrom": 1.922, "share_of_its_oxygens_on_Si": 0.3, "share_of_its_oxygens_on_Hf": 0.6}}, "Si_O_Si_bridges": 41, "oxygens_on_one_Si": 14, "O_O_bonds": 0}, "structure_from_the_learned_potentials": {"cell_angstrom": [10.5, 10.5, 30.0], "elements": "Si O O O O Si O Si O O O O O O O O Si O O O O Si Si O Si Si Si Si O O O O O O O O O Si O O O Si Si O O O Si O Si Si Si Si O O Si O O O O O O O Si Si O O Si Si O Si O O Hf O O O Hf O O Hf O Hf Hf Hf O O O Hf Hf Hf O O O O O O O O O O O Hf O Hf Hf O O O Hf Hf O Hf O Hf O O O O O Hf Hf O O O O O Hf O O O O Hf Hf O Hf O O O O O O O Hf Hf O O Te O O O O Te Te Sr O O O Te Te O O Sr Te O O O", "tags": "1111100110011010000000000111011101111111110010011001101101101011000000012121111111212112121212121221222211211111112122222122211122122111222212221111111111111111111111", "positions_angstrom": [[2.665, 0.248, 11.271], [5.988, 3.314, 11.238], [0.947, 4.611, 18.951], [2.935, 7.706, 11.076], [4.031, 0.131, 10.404], [8.188, 0.898, 6.924], [1.486, 5.811, 5.275], [4.622, 10.151, 13.295], [0.231, 7.732, 10.96], [5.612, 6.841, 7.271], [10.018, 4.666, 8.534], [8.384, 3.45, 10.186], [9.546, 5.117, 12.972], [2.063, 1.444, 7.895], [8.714, 9.247, 10.523], [3.98, 1.221, 5.946], [5.26, 0.381, 6.517], [0.76, 6.857, 7.59], [5.217, 0.581, 8.118], [10.128, 4.132, 6.028], [8.543, 2.496, 7.25], [6.962, 6.324, 8.07], [1.515, 7.2, 6.184], [6.756, 0.891, 6.112], [4.861, 9.972, 9.226], [1.618, 6.881, 11.068], [9.746, 2.59, 10.499], [10.252, 8.082, 17.696], [9.312, 0.175, 5.95], [0.533, 3.504, 10.89], [7.372, 5.502, 11.692], [2.276, 1.74, 11.756], [3.102, 7.544, 6.398], [10.147, 9.637, 12.79], [5.214, 1.054, 12.647], [3.016, 10.036, 12.713], [6.247, 9.363, 9.831], [0.541, 5.176, 13.558], [1.52, 10.406, 10.156], [10.258, 1.66, 9.26], [6.527, 5.36, 9.377], [5.887, 2.514, 12.691], [1.259, 4.335, 5.988], [4.125, 8.691, 8.533], [1.546, 5.777, 9.86], [7.865, 5.227, 7.204], [2.407, 1.551, 6.265], [8.61, 7.574, 12.569], [8.236, 6.051, 12.952], [0.943, 5.465, 8.411], [9.067, 4.085, 7.283], [7.764, 9.18, 9.237], [4.917, 5.993, 13.032], [0.387, 9.993, 7.814], [9.589, 8.564, 11.717], [3.12, 4.146, 11.809], [1.448, 0.438, 5.569], [4.984, 3.337, 13.782], [4.426, 10.317, 14.933], [7.754, 7.709, 8.503], [9.476, 1.596, 11.747], [8.077, 10.421, 8.269], [7.086, 4.35, 10.599], [1.754, 3.227, 11.915], [0.643, 8.482, 5.631], [5.111, 9.277, 6.192], [0.287, 9.986, 6.191], [4.492, 8.036, 7.076], [2.027, 2.975, 5.531], [0.948, 0.635, 8.815], [1.867, 4.512, 7.491], [1.166, 3.655, 13.389], [8.478, 9.74, 23.187], [9.137, 8.663, 18.782], [4.597, 9.733, 24.673], [1.163, 0.849, 19.048], [10.2, 0.908, 20.597], [8.722, 9.777, 21.002], [3.65, 7.906, 19.153], [2.366, 6.19, 19.196], [1.033, 8.146, 18.788], [5.01, 7.855, 20.63], [0.644, 0.978, 24.284], [0.388, 5.032, 16.939], [7.363, 0.991, 22.903], [8.981, 1.066, 18.953], [0.842, 6.366, 20.706], [5.895, 0.986, 24.297], [7.452, 6.012, 19.151], [3.235, 6.224, 23.193], [3.529, 9.729, 21.043], [1.788, 9.726, 24.711], [6.571, 7.884, 19.149], [4.598, 6.228, 24.674], [3.576, 6.223, 21.103], [1.79, 6.223, 24.711], [5.503, 8.928, 12.912], [7.043, 6.24, 24.725], [1.793, 2.725, 24.71], [0.808, 2.727, 20.681], [4.648, 4.483, 22.709], [0.646, 7.976, 24.288], [4.644, 0.981, 22.712], [0.645, 4.476, 24.287], [2.476, 9.697, 19.292], [7.132, 6.038, 17.094], [4.601, 2.735, 24.666], [6.019, 2.745, 20.941], [7.511, 2.743, 19.431], [10.178, 8.057, 20.608], [6.1, 6.111, 20.767], [4.992, 0.973, 20.646], [3.65, 0.98, 19.134], [10.188, 4.593, 20.553], [9.89, 0.99, 22.7], [3.438, 2.691, 20.988], [9.895, 7.985, 22.704], [4.648, 7.976, 22.715], [9.848, 9.74, 24.658], [5.894, 4.486, 24.299], [8.481, 6.239, 23.192], [3.596, 4.588, 19.108], [7.366, 7.988, 22.907], [7.044, 2.737, 24.719], [7.04, 9.737, 24.716], [0.85, 9.683, 20.834], [4.897, 4.474, 20.593], [6.031, 9.681, 20.794], [2.117, 0.976, 22.896], [9.849, 6.234, 24.666], [0.31, 2.86, 17.07], [8.479, 2.74, 23.188], [3.234, 9.727, 23.194], [6.438, 1.04, 19.188], [7.361, 9.74, 19.236], [7.419, 6.017, 14.328], [9.892, 4.488, 22.703], [2.121, 7.975, 22.903], [7.365, 4.493, 22.908], [2.117, 4.476, 22.898], [9.189, 4.521, 15.788], [9.851, 2.736, 24.66], [5.896, 7.983, 24.302], [3.233, 2.728, 23.189], [10.474, 8.876, 16.364], [2.057, 6.095, 17.227], [2.279, 2.549, 19.308], [7.39, 2.419, 13.294], [1.441, 6.169, 12.581], [9.779, 6.529, 17.672], [9.609, 1.43, 14.614], [3.729, 4.774, 13.573], [4.75, 9.057, 16.425], [1.246, 8.568, 14.488], [0.798, 5.803, 14.99], [3.163, 9.666, 17.219], [7.882, 2.587, 17.2], [8.594, 0.79, 13.229], [9.461, 1.569, 16.922], [8.79, 6.352, 20.867], [6.3, 4.338, 19.015], [5.229, 7.388, 11.221], [7.364, 4.708, 15.805], [8.822, 4.404, 19.117], [6.198, 9.832, 17.292], [8.792, 2.674, 21.059]]}, "structure_after_r2SCAN": {"cell_angstrom": [10.5, 10.5, 30.0], "elements": "Si O O O O Si O Si O O O O O O O O Si O O O O Si Si O Si Si Si Si O O O O O O O O O Si O O O Si Si O O O Si O Si Si Si Si O O Si O O O O O O O Si Si O O Si Si O Si O O Hf O O O Hf O O Hf O Hf Hf Hf O O O Hf Hf Hf O O O O O O O O O O O Hf O Hf Hf O O O Hf Hf O Hf O Hf O O O O O Hf Hf O O O O O Hf O O O O Hf Hf O Hf O O O O O O O Hf Hf O O Te O O O O Te Te Sr O O O Te Te O O Sr Te O O O", "tags": "1111100110011010000000000111011101111111110010011001101101101011000000012121111111212112121212121221222211211111112122222122211122122111222212221111111111111111111111", "positions_angstrom": [[2.688, 0.309, 11.26], [6.003, 3.326, 11.081], [1.274, 5.09, 18.784], [2.923, 7.661, 11.251], [4.046, 0.176, 10.388], [8.188, 0.898, 6.924], [1.486, 5.811, 5.275], [4.662, 10.41, 13.267], [0.276, 7.838, 10.719], [5.612, 6.841, 7.271], [10.018, 4.666, 8.534], [8.463, 3.519, 10.229], [9.366, 5.021, 13.124], [2.063, 1.444, 7.895], [8.712, 9.317, 10.508], [3.98, 1.221, 5.946], [5.26, 0.381, 6.517], [0.76, 6.857, 7.59], [5.217, 0.581, 8.118], [10.128, 4.132, 6.028], [8.543, 2.496, 7.25], [6.962, 6.324, 8.07], [1.515, 7.2, 6.184], [6.756, 0.891, 6.112], [4.861, 9.972, 9.226], [1.573, 6.9, 11.024], [9.831, 2.648, 10.486], [10.501, 8.598, 17.501], [9.312, 0.175, 5.95], [0.628, 3.58, 10.819], [7.262, 5.511, 11.714], [2.329, 1.82, 11.687], [3.102, 7.544, 6.398], [10.265, 9.625, 12.711], [4.969, 1.433, 12.712], [3.071, 10.124, 12.706], [6.229, 9.332, 9.832], [0.427, 5.136, 13.503], [1.538, 10.438, 10.159], [10.282, 1.699, 9.235], [6.559, 5.368, 9.354], [5.95, 2.694, 12.604], [1.259, 4.335, 5.988], [4.125, 8.691, 8.533], [1.627, 5.804, 9.813], [7.865, 5.227, 7.204], [2.407, 1.551, 6.265], [8.738, 7.525, 12.396], [8.203, 6.11, 12.904], [0.943, 5.465, 8.411], [9.067, 4.085, 7.283], [7.744, 9.18, 9.244], [4.04, 6.369, 13.761], [0.387, 9.993, 7.814], [9.681, 8.61, 11.613], [3.15, 4.236, 12.06], [1.448, 0.438, 5.569], [5.405, 3.9, 13.59], [4.588, 10.533, 14.888], [7.754, 7.709, 8.503], [9.638, 1.649, 11.741], [8.077, 10.421, 8.269], [7.117, 4.38, 10.552], [1.788, 3.291, 11.917], [0.643, 8.482, 5.631], [5.111, 9.277, 6.192], [0.287, 9.986, 6.191], [4.492, 8.036, 7.076], [2.027, 2.975, 5.531], [0.948, 0.635, 8.815], [1.867, 4.512, 7.491], [1.07, 3.63, 13.345], [8.785, 10.297, 22.956], [9.491, 9.425, 18.514], [4.904, 10.29, 24.442], [1.434, 1.399, 18.823], [10.502, 1.441, 20.392], [9.02, 10.325, 20.793], [3.994, 8.446, 18.865], [2.628, 6.743, 18.926], [1.304, 8.695, 18.573], [5.318, 8.417, 20.412], [0.95, 1.535, 24.053], [0.355, 5.486, 16.94], [7.67, 1.548, 22.673], [9.256, 1.636, 18.789], [1.14, 6.912, 20.464], [6.202, 1.543, 24.066], [7.79, 6.602, 18.93], [3.542, 6.781, 22.962], [3.838, 10.23, 20.818], [2.095, 10.283, 24.48], [6.959, 8.459, 19.028], [4.904, 6.784, 24.444], [3.872, 6.789, 20.853], [2.097, 6.78, 24.481], [5.672, 9.317, 12.782], [7.35, 6.796, 24.494], [2.1, 3.281, 24.48], [1.135, 3.244, 20.485], [4.954, 5.04, 22.478], [0.953, 8.533, 24.057], [4.951, 1.538, 22.481], [0.952, 5.033, 24.056], [2.73, 10.234, 19.109], [7.116, 6.84, 16.932], [4.908, 3.292, 24.435], [6.322, 3.33, 20.68], [7.816, 3.285, 19.186], [10.46, 8.596, 20.376], [6.411, 6.653, 20.529], [5.298, 1.543, 20.427], [3.906, 1.516, 18.97], [10.479, 5.115, 20.352], [10.197, 1.547, 22.469], [3.743, 3.303, 20.731], [10.202, 8.542, 22.473], [4.955, 8.532, 22.484], [10.155, 10.296, 24.427], [6.201, 5.043, 24.068], [8.788, 6.796, 22.962], [3.939, 5.233, 18.779], [7.673, 8.544, 22.676], [7.35, 3.294, 24.488], [7.347, 10.294, 24.486], [1.137, 10.212, 20.632], [5.185, 5.055, 20.321], [6.327, 10.266, 20.593], [2.424, 1.533, 22.665], [10.156, 6.791, 24.435], [0.444, 3.375, 16.777], [8.786, 3.297, 22.958], [3.54, 10.284, 22.963], [6.704, 1.611, 18.95], [7.656, 10.331, 19.042], [7.234, 6.331, 14.176], [10.199, 5.045, 22.472], [2.428, 8.531, 22.672], [7.672, 5.05, 22.678], [2.424, 5.032, 22.667], [9.074, 5.282, 15.861], [10.158, 3.293, 24.429], [6.203, 8.54, 24.071], [3.54, 3.284, 22.958], [10.713, 9.066, 16.022], [2.0, 6.697, 16.994], [2.577, 3.066, 19.08], [7.443, 2.378, 13.101], [1.121, 6.152, 12.433], [9.853, 7.11, 17.795], [9.696, 1.688, 14.507], [3.646, 4.608, 13.929], [4.887, 9.413, 16.462], [1.631, 8.263, 14.36], [0.899, 5.75, 14.887], [3.33, 10.223, 17.1], [8.139, 2.951, 16.944], [8.734, 0.848, 13.203], [9.715, 1.97, 16.727], [9.094, 6.865, 20.655], [6.658, 4.904, 18.727], [5.174, 7.332, 11.749], [7.252, 5.331, 15.872], [9.197, 4.91, 18.797], [6.334, 10.309, 17.179], [9.1, 3.277, 20.823]]}, "run_times": ["melt and quench of 2 cells with the learned potential PET-MAD, 64 runs (166 atoms): 2,461 to 4,590 s each on 4 vCPUs (AMD EPYC, Intel Xeon).", "r²SCAN relaxation, 128 runs (166 atoms): 135 to 1,340 s each on 16 vCPUs (AMD EPYC, Intel Xeon).", "HSE06 single point, 3 runs (166 atoms): 553 to 999 s each on 16 vCPUs (AMD EPYC, Intel Xeon)."]}